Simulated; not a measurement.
{"formula": "Y4Si7", "space_group": "Pmm2", "property": "relaxed structure and formation energy", "method": {"name": "r²SCAN", "program": "dft", "known_error": "On alloys and other crystals with few anions or none in our tests, it missed measured formation enthalpies by 0.05 eV per atom and volumes by 1.5% on average. Its competing phases and elements may have used any of our builds. Put on one zero, their energies agreed within 0.13 meV per atom in nine of ten, but about one magnetic run in fifty ended in another state."}, "notes": ["A learned potential took the relaxation's first steps, and DFT finished it. No distortion of lower symmetry was looked for, except any that an order of spins or orbitals brings, so the crystal may be unstable against one.", "The hull is built from a list of measured and predicted phases of these elements, in the same method. Most of those were relaxed by a learned potential and then loosely by DFT, which in a few left the potential's cell as it was.", "In our tests the cohesive energies of 22 transition metals missed by 0.4 eV per atom on average, and a compound carries its elements' errors in proportion.", "The states at the Fermi level are averaged over about 0.1 eV.", "A label such as Y1 counts that element's sites, in the structure's order.", "The formation energy is relative to hcp Y (ferromagnetic in r²SCAN, unlike the real metal; the moments lower that metal by about 40 meV per Y atom) and diamond Si."], "values": {"formation_energy_eV_per_atom": -0.621, "energy_above_hull_meV_per_atom": 81, "cohesive_energy_eV_per_atom": 5.09, "band_gap_eV": 0.0, "states_at_fermi_level_per_eV_per_atom": 0.39, "unenhanced_sommerfeld_coefficient_mJ_per_K2_per_mol_of_atoms": 0.91, "density_g_per_cm3": 4.15, "volume_Å3_per_atom": 20.11, "magnetic_order": "none", "dimensions_of_bonding": 3, "is_polar": true, "nearest_neighbours_Å": {"Si–Si": 2.28, "Y–Si": 2.93}, "neighbours": {"Y1": "8 Si (2 at 2.93 and 6 at 2.98 Å)", "Y2": "10 Si (2 at 3.02, 4 at 3.03 and 4 at 3.12 Å)", "Y3 and Y4": "12 Si at 3.03 to 3.22 Å", "Si1, Si2, Si3 and Si6": "3 Si at 2.28 to 2.34 Å and 6 Y at 3.02 to 3.11 Å", "Si4": "3 Si (1 at 2.34 and 2 at 2.39 Å) and 6 Y (2 at 2.98 and 4 at 3.08 Å)", "Si5": "1 Si at 2.28 Å and 6 Y (2 at 2.93 and 4 at 3.12 Å)", "Si7": "2 Si at 2.39 Å (113° apart) and 6 Y (4 at 2.98 and 2 at 3.22 Å)"}, "shortest_distances_of_other_pairs_Å": {"Y–Y": 3.89}, "lowest_mixture_of_other_formulas": [{"formula": "Y3Si5", "space_group": "P-62c", "share_of_atoms": 0.97, "formation_energy_eV_per_atom": -0.725, "structure_is_from": "our own calculations"}, {"formula": "Si", "share_of_atoms": 0.03}], "energy_above_that_mixture_meV_per_atom": 81}, "structure": {"cell": {"a": 3.987, "b": 4.088, "c": 13.568}, "sites": [["Y", "1a", 0, 0, 0], ["Y", "1b", 0, 0.5, 0.2508], ["Y", "1c", 0.5, 0, 0.7536], ["Y", "1d", 0.5, 0.5, 0.4988], ["Si", "1a", 0, 0, 0.4146], ["Si", "1a", 0, 0, 0.5854], ["Si", "1b", 0, 0.5, 0.6673], ["Si", "1b", 0, 0.5, 0.8397], ["Si", "1c", 0.5, 0, 0.1579], ["Si", "1c", 0.5, 0, 0.3263], ["Si", "1d", 0.5, 0.5, 0.9368]], "relaxed_in": "r²SCAN", "before_relaxation": {"source": "a guess, made by putting other elements into another crystal's structure, and relaxing or resizing it with learned potentials", "space_group": "Pmm2", "cell": {"a": 3.982, "b": 4.08, "c": 13.705}, "sites": [["Y", "1a", 0, 0, 0], ["Y", "1b", 0, 0.5, 0.2456], ["Y", "1c", 0.5, 0, 0.755], ["Y", "1d", 0.5, 0.5, 0.4984], ["Si", "1a", 0, 0, 0.4142], ["Si", "1a", 0, 0, 0.5841], ["Si", "1b", 0, 0.5, 0.6663], ["Si", "1b", 0, 0.5, 0.8365], ["Si", "1c", 0.5, 0, 0.1576], ["Si", "1c", 0.5, 0, 0.3249], ["Si", "1d", 0.5, 0.5, 0.9324]]}}, "notes_on_the_results": {"notes": ["Another structure of this formula, one built by analogy with a form of Tb₄Si₇, in space group C2/m, lies 12 meV per atom below the crystal. That structure has a formation energy of −0.633 eV per atom and 20.1 Å³ per atom, and is listed with 22 atoms in its primitive cell. On its own mesh of k-points, that structure's gap is zero in r²SCAN.", "The relaxed crystal is itself among the listed phases, one built by analogy with a form of Nd₄Si₇.", "No lower state came from starting with parallel or opposed spins."]}, "run_times": {"relaxation_and_ground_state": ["The learned potential PET-MAD, first guess at the structure, which DFT may not use (11 atoms): 12 s on 4 vCPUs (Intel Xeon).", "r²SCAN single point, 7 runs (11 atoms): from 8 s (144 k-points, light settings) to 32 s (144 k-points, spin-polarised, light settings) on 4 vCPUs (AMD EPYC), summing to 2.6 min.", "r²SCAN single point, 4 runs (22 atoms, 72 k-points, spin-polarised, light settings): 13 to 18 s each on 16 vCPUs (AMD EPYC), summing to 63 s.", "r²SCAN relaxation (11 atoms, 168 k-points, 5 steps): 10 s on 16 vCPUs (AMD EPYC).", "r²SCAN single point with band energies (11 atoms, 196 k-points, bands at 199 k-points): 14 s on 16 vCPUs (AMD EPYC).", "Together these used 34 vCPU-minutes."]}}